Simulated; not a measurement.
{"formula": "Na2LiUSe4", "space_group": "Fmmm", "property": "Bader charges", "method": {"name": "r²SCAN, with Bader's analysis of the density", "program": "our DFT code", "known_error": "In our tests on over 100 crystals, our DFT code's and VASP's mean charges of an element differed by 0.01 e in the median, and by about 0.3 e at most, in perchlorates, where our DFT code's match a calculation with all the electrons."}, "notes": ["A Bader charge is not an oxidation state: in a salt it's usually smaller, and in an alloy it also counts how the atoms share the space.", "Our own script averages the atoms' charges, and gives any maximum of the density on a bond between two like atoms of a non-metal or metalloid to those atoms.", "The values leave out spin–orbit coupling.", "The remaining notes are on the crystal's structure and ground state.", "A partly filled 5f shell has several states in r²SCAN, and a calculation can end in one that is up to 0.1 eV per atom above the lowest, with another gap and another ranking of the magnetic orders.", "The ground state's moments on uranium are the spins alone, without the orbital moments that spin–orbit coupling brings. The real moments on uranium, and their order, may be quite different, or they may vanish.", "r²SCAN puts the filled 5f levels of uranium too high and the empty ones too low, so the real gap may be much wider than r²SCAN's.", "With spin–orbit coupling a gap in r²SCAN is usually too narrow, so it needn't be nearer the real one than the gap without.", "r²SCAN can choose the wrong magnetic order, or give one to a crystal that really has none."], "values": {"mean_charges_e": {"Na": 0.86, "Li": 0.91, "U": 2.02, "Se": -1.16}, "mean_basin_volumes_Å3": {"Na": 9.5, "Li": 4.1, "U": 19.9, "Se": 37.7}}, "structure": {"cell": {"a": 8.214, "b": 11.523, "c": 16.35}, "sites": [["Na", "8e", 0.25, 0.25, 0], ["Na", "8i", 0, 0, 0.1204], ["Li", "8f", 0.25, 0.25, 0.25], ["U", "8i", 0, 0, 0.3685], ["Se", "8d", 0.25, 0, 0.25], ["Se", "8g", 0.2747, 0, 0], ["Se", "16m", 0, 0.2306, 0.367]], "relaxed_in": "r²SCAN", "starting_structure": "a calculated one, made by putting other elements into a structure from the Materials Project or the Crystallography Open Database and relaxing it with the learned potential PET-OMat"}, "ground_state": {"method": "r²SCAN", "program": "our DFT code", "energy_above_hull_meV_per_atom": 28, "magnetic_order": "antiferromagnetic"}, "run_times": {"this_property": ["Our DFT code, r²SCAN single point with Bader charges (16 atoms, 135 k-points, spin-polarised): 2.0 min on 16 vCPUs (Intel Xeon)."]}}